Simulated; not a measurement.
{"series": "Capture at the levels of Ni_Ga in zinc-blende GaP", "what_changes": "the charge", "about": "These values are gathered from the members' own records, and the series may have further members that aren't given here. A pair of members is compared in the methods that have both. The methods disagree on it if two put it in opposite orders, each by more than any stated margin, and it's otherwise too close to tell if one is within that margin. Signs are counted likewise. A percentage is null where the mean size is within the margin. Agreement between methods doesn't show that they're right.", "quantities": [{"quantity": "the level above the valence band, in eV", "methods_and_checks": ["DFT, in supercells of 120 to 224 sites, with the screened hybrid HSE06, r²SCAN with 1/ε∞ of exact exchange (DD-r²SCAN), the middle-range hybrid HISS and plain r²SCAN. Each has its own band edges and its own curves, along the line between the two charges' minima. A small v is a vacancy. HSE06's levels passed their lab check, missing 55 measured ones, mostly in Si, Ge and GaN, by 0.13 eV on average (10% of the gap), while HISS's and r²SCAN's failed it. HSE06's differences within a host missed by 0.14 eV, nearly their own mean size, its only three in oxides were about 0.4 eV too shallow, and no gate oxide or silicon nitride was checked."], "members": [{"member": "(0/-1)", "HSE06": 0.34, "DD-r²SCAN": 0.48, "HISS": 0.25, "r²SCAN": 0.45}, {"member": "(-1/-2)", "HSE06": 1.63, "DD-r²SCAN": 1.71, "HISS": 1.86, "r²SCAN": 1.32}], "agreement": {"margin": 0.03, "all methods": {"on_each_member's_sign": {"disagree": 0}, "on_each_pair's_order": {"disagree": 0}}, "DD-r²SCAN against HSE06": {"on_each_member's_sign": {"disagree": 0}, "on_each_pair's_order": {"disagree": 0}, "mean_difference": 0.11, "mean_absolute_difference_as_percent_of_the_mean_size": 11.2, "mean_absolute_difference_in_changes_between_members_as_percent_of_their_mean_size": 4.7}, "HISS against HSE06": {"on_each_member's_sign": {"disagree": 0}, "on_each_pair's_order": {"disagree": 0}, "mean_difference": 0.07, "mean_absolute_difference_as_percent_of_the_mean_size": 16.2, "mean_absolute_difference_in_changes_between_members_as_percent_of_their_mean_size": 24.8}, "r²SCAN against HSE06": {"on_each_member's_sign": {"disagree": 0}, "on_each_pair's_order": {"disagree": 0}, "mean_difference": -0.1, "mean_absolute_difference_as_percent_of_the_mean_size": 21.3, "mean_absolute_difference_in_changes_between_members_as_percent_of_their_mean_size": 32.6}}}, {"quantity": "the mean of the two charges' relaxation energies, in eV", "methods_and_checks": ["DFT, in supercells of 120 to 224 sites, with the screened hybrid HSE06, r²SCAN with 1/ε∞ of exact exchange (DD-r²SCAN), the middle-range hybrid HISS and plain r²SCAN. Each has its own band edges and its own curves, along the line between the two charges' minima. A small v is a vacancy. These missed their lab check: 20 in HSE06, mostly in GaN, were too large by 0.17 eV on average (53% of their mean), as an offset and not a factor, though changes within a host were good to 28%."], "members": [{"member": "(0/-1)", "HSE06": 0.17, "DD-r²SCAN": 0.17, "HISS": 0.16, "r²SCAN": 0.15}, {"member": "(-1/-2)", "HSE06": 0.17, "DD-r²SCAN": 0.17, "HISS": 0.17, "r²SCAN": 0.16}], "agreement": {"margin": 0.03, "all methods": {"on_each_member's_sign": {"disagree": 0}, "on_each_pair's_order": {"agree": 0, "disagree": 0}}, "DD-r²SCAN against HSE06": {"on_each_member's_sign": {"disagree": 0}, "on_each_pair's_order": {"agree": 0, "disagree": 0}, "mean_difference": 0.0, "mean_absolute_difference_as_percent_of_the_mean_size": 0.0, "mean_absolute_difference_in_changes_between_members_as_percent_of_their_mean_size": null}, "HISS against HSE06": {"on_each_member's_sign": {"disagree": 0}, "on_each_pair's_order": {"agree": 0, "disagree": 0}, "mean_difference": -0.005, "mean_absolute_difference_as_percent_of_the_mean_size": 2.9, "mean_absolute_difference_in_changes_between_members_as_percent_of_their_mean_size": null}, "r²SCAN against HSE06": {"on_each_member's_sign": {"disagree": 0}, "on_each_pair's_order": {"agree": 0, "disagree": 0}, "mean_difference": -0.015, "mean_absolute_difference_as_percent_of_the_mean_size": 8.8, "mean_absolute_difference_in_changes_between_members_as_percent_of_their_mean_size": null}}}, {"quantity": "the classical barrier to capturing an electron, in eV, where the level is in the gap and the curves give one under 2.5", "methods_and_checks": ["DFT, in supercells of 120 to 224 sites, with the screened hybrid HSE06, r²SCAN with 1/ε∞ of exact exchange (DD-r²SCAN), the middle-range hybrid HISS and plain r²SCAN. Each has its own band edges and its own curves, along the line between the two charges' minima. A small v is a vacancy. These missed their lab check: half of 16 in HSE06 were 0.12 to 2.3 eV where the measured activation energy is under 0.09, so a high one doesn't show that the real capture is slow."], "members": [{"member": "(0/-1)", "note": "HSE06's is over 2.5. r²SCAN's rests on an extended curve."}, {"member": "(-1/-2)", "note": "r²SCAN's rests on an extended curve."}]}, {"quantity": "the classical barrier to capturing a hole, in eV, where the level is in the gap and the curves give one under 2.5", "methods_and_checks": ["DFT, in supercells of 120 to 224 sites, with the screened hybrid HSE06, r²SCAN with 1/ε∞ of exact exchange (DD-r²SCAN), the middle-range hybrid HISS and plain r²SCAN. Each has its own band edges and its own curves, along the line between the two charges' minima. A small v is a vacancy. These missed their lab check: half of 16 in HSE06 were 0.12 to 2.3 eV where the measured activation energy is under 0.09, so a high one doesn't show that the real capture is slow."], "members": [{"member": "(0/-1)", "note": "HSE06's, DD-r²SCAN's, HISS's and r²SCAN's rest on an extended curve.", "HSE06": 0.05, "HISS": 0.01}, {"member": "(-1/-2)", "note": "HSE06's is over 2.5. r²SCAN's rests on an extended curve."}]}]}